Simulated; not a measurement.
{"formula": "Sc5Co2Ir", "space_group": "I4/mcm", "property": "a calculation that gave no result", "of": {"calculation": "a calculation of field gradients", "settings": {"element": "Ir", "spin_orbit": false}}, "method": {"name": "a calculation of field gradients, for the crystal as relaxed in r²SCAN", "program": "dft"}, "notes": ["The remaining notes are on the crystal's structure and ground state.", "r²SCAN puts the magnetic metals Cr, Fe and Co too low in energy beside many of their compounds, so one that has been made can seem unstable, most of all where that element is among its competing phases.", "r²SCAN can give a metal moments that are too large, or that the real one lacks, and can choose the wrong order."], "structure": {"cell": {"a": 6.577, "c": 13.615}, "sites": [["Sc", "4c", 0, 0, 0], ["Sc", "16l", 0.1785, 0.6785, 0.144], ["Co", "8h", 0.3846, 0.8846, 0], ["Ir", "4a", 0, 0, 0.25]], "relaxed_in": "r²SCAN", "starting_structure": "a calculated one from the Alexandria database"}, "ground_state": {"method": "r²SCAN", "program": "dft", "energy_above_hull_meV_per_atom": 66, "magnetic_order": "antiferromagnetic"}, "notes_on_the_results": {"notes": ["The electrons settled in another state when they were calculated again."]}, "run_times": {"this_calculation": ["r²SCAN single point with electric field gradients, 3 runs (32 atoms, 192 k-points, spin-polarised, 800 eV cutoff): 4.5 to 12 min each on 16 vCPUs (AMD EPYC), summing to 22 min."]}}